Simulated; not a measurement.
{"formula": "TlLuGeTe3", "space_group": "P2_1/m", "property": "orbital make-up of the electronic states", "method": {"name": "r²SCAN+rVV10, with Löwdin's projections of the states", "program": "our DFT code", "known_error": "In our tests on 61 crystals, our DFT code and VASP agreed within 0.05 eV on a centre and 1 point on a share nine times in ten, but another choice of orbitals often changes a share by 10 to 60% of itself, and typically moves a centre by 0.1 eV, or by 0.3 for an early metal's d and 0.7 for a metal's p."}, "notes": ["Our DFT code projects the states on free atoms' orbitals, made orthogonal by Löwdin's method, and our own script averages over energy, so counts and shares are approximate.", "A shell's centre is the mean energy of the middle 80% of its filled states, over all its element's atoms, and its marks are the means around their 10% and 90% points. Its count includes its share of the bonds, so a formally empty shell has one too.", "The shares of the highest filled and the lowest empty state are means over any states that are degenerate with them. Those within 0.3 eV can differ, since a flatter band nearby can outweigh that state.", "The rest of the states lies in shells that aren't named, such as most elements' outer s, or in no orbital, as between the atoms. Most metals' empty p shells aren't projected on, so their neighbours' counts and shares take in part of that weight.", "The d shell of Lu is wide enough to take in part of the neighbours' states, so its weight in the filled states can be too high.", "r²SCAN puts Lu's filled 4f levels too high, so their centre is too shallow.", "These states are calculated without spin–orbit coupling, which would split Lu 4f, Te 5p and Tl 6p.", "The remaining notes are on the crystal's structure and ground state.", "Without spin–orbit coupling, a narrow gap in r²SCAN+rVV10 of a compound of Sb, Te, Hg or Tl can be too wide as well as too narrow.", "With spin–orbit coupling a gap in r²SCAN+rVV10 is usually too narrow, so it needn't be nearer the real one than the gap without."], "values": {"filled_shells": {"Tl 6s": {"electrons_per_atom": 1.9, "centre_eV": -5.0, "lower_mark_eV": -6.4, "upper_mark_eV": -1.5}, "Tl 6p": {"electrons_per_atom": 1.0, "centre_eV": null, "lower_mark_eV": null, "upper_mark_eV": -1.4}, "Lu 5d": {"electrons_per_atom": 2.0, "centre_eV": null, "lower_mark_eV": null, "upper_mark_eV": -1.2}, "Lu 4f": {"electrons_per_atom": 14.0, "centre_eV": -5.11, "lower_mark_eV": -5.1, "upper_mark_eV": -5.1}, "Ge 4s": {"electrons_per_atom": 1.7, "centre_eV": -7.68, "lower_mark_eV": -11.9, "upper_mark_eV": -1.6}, "Ge 4p": {"electrons_per_atom": 2.3, "centre_eV": null, "lower_mark_eV": null, "upper_mark_eV": -1.3}, "Te 5s": {"electrons_per_atom": 1.7, "centre_eV": -10.88, "lower_mark_eV": -12.0, "upper_mark_eV": -7.6}, "Te 5p": {"electrons_per_atom": 4.4, "centre_eV": -2.29, "lower_mark_eV": -4.6, "upper_mark_eV": -0.9}}, "shares_within_0.3_eV_of_the_valence_band_top_percent": {"Te 5p": 75, "Ge 4s": 7, "Ge 4p": 7, "Tl 6s": 4, "Lu 5d": 3, "Tl 6p": 1, "Te 5s": 1, "the rest": 2}, "shares_within_0.3_eV_of_the_conduction_band_bottom_percent": {"Ge 4p": 45, "Te 5p": 23, "Ge 4s": 14, "Te 5s": 4, "Lu 5d": 3, "Tl 6p": 3, "the rest": 8}, "shares_of_the_highest_filled_state_percent": {"Te 5p": 74, "Ge 4p": 13, "Tl 6s": 9, "Tl 6p": 1, "Lu 5d": 1, "the rest": 2}, "shares_of_the_lowest_empty_state_percent": {"Ge 4p": 47, "Te 5p": 17, "Ge 4s": 14, "Te 5s": 5, "Tl 6p": 4, "Lu 5d": 3, "the rest": 9}}, "structure": {"cell": {"a": 8.757, "b": 4.186, "c": 11.282, "beta": 107.26}, "sites": [["Tl", "2e", 0.2366, 0.25, 0.2867], ["Lu", "2e", 0.6366, 0.25, 0.1586], ["Ge", "2e", 0.1213, 0.25, 0.5526], ["Te", "2e", 0.1034, 0.25, 0.7863], ["Te", "2e", 0.6218, 0.25, 0.8906], ["Te", "2e", 0.6585, 0.25, 0.4318]], "relaxed_in": "r²SCAN+rVV10", "starting_structure": "a calculated one from the Open Quantum Materials Database"}, "ground_state": {"method": "r²SCAN+rVV10", "program": "our DFT code", "energy_above_hull_meV_per_atom": 33, "magnetic_order": "none"}, "notes_on_the_results": {"notes": ["Part of Tl 6p lies far down, among the s bands, which pull its lower mark down to −11.3 eV, and can pull its centre too, which comes out at −4.31 eV, so neither is given as a value.", "Part of Lu 5d lies far down, among the s bands, which pull its lower mark down to −10.6 eV, and can pull its centre too, which comes out at −3.22 eV, so neither is given as a value.", "Part of Ge 4p lies far down, among the s bands, which pull its lower mark down to −10.3 eV, and can pull its centre too, which comes out at −3.79 eV, so neither is given as a value.", "Energies are from the valence-band top, and states are counted down to −12 eV, or −17 for Tl 6s, Tl 6p, Lu 5d, Ge 4s, Ge 4p, Te 5s and Te 5p. A shell may have gaps between its marks, so its centre is a mean and needn't be a level. Weight in a distant band can pull a mark far out, and the centre too."]}, "run_times": {"this_property": ["Our DFT code, r²SCAN+rVV10 single point with density of states (12 atoms, 84 k-points, 546-point k-mesh for the density of states): 49 s on 16 vCPUs (Intel Xeon)."]}}